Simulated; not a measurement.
{"material": "amorphous Ba₀.₈Zr₀.₂O₁.₂ on monolayer WSe₂", "family": "amorphous insulators on monolayer channels", "design": {"channel": "WSe2", "host": "Ba", "guest": "Zr", "share": 0.2, "nitrogen": 0}, "what": "one periodic stack of partly crystallised Ba₀.₈Zr₀.₂O₁.₂ and monolayer WSe₂, with two interfaces", "formula": "Ba40W12Zr10H8O64Se24", "method": "A stack is periodic, with one perfect trigonal prismatic sheet of 12 formula units between the two faces of a film of the insulator. The film was melted and quenched alone by the learned potential PET-MAD, with every mass set to 25 u, and four hydrogens on each face, which extra anions balance (two H₂O in an oxide). Restraints kept it within 21 Å, the anions apart, and each hydrogen on an anion near its face. That potential, with D3's dispersion, laid the sheet on the film and set the stack's height. Then r²SCAN+rVV10 relaxed its atoms for up to about eight steps at Γ, and r²SCAN at one other k-point lined up the sheet and the film's middle by the potentials at their atoms. The insulator's edges are medians over 6 cells of the glass alone, which PET-MAD quenched and r²SCAN relaxed. They are from PBE0 with 1/ε∞ of exact exchange, in one snapshot of PET-MAD's zero-point and 300 K vibrations. The sheet is cut from the 2H crystal, as r²SCAN+rVV10 relaxes that. Its edges are the free sheet's in HSE06, each moved as spin–orbit coupling moves r²SCAN's. The code is our DFT code, but for the crystal, the spin–orbit shifts and the glass's ε∞, which are VASP's.", "check_against_measurements": {"summary": "This method failed its check, against 20 barriers for holes by photoemission on MoS₂ and WS₂ of one or more layers. A change of insulator was 1.31 eV off (root mean square), where 0.5 was allowed and predicting no change gives 1.28. The values were 1.0 eV off, and the worst, one each of TiO₂ and ZnO, 2.5 eV. Three changes of channel on silica were 0.95 eV off, against 0.57. Six conduction edges by internal photoemission were from 0.4 eV too low to 1.4 eV too high. These figures are from before hydrogen was tethered to the anions in the melt. The channel's gap, which the barrier for electrons subtracts, is unchecked, as are the density, the permittivity and the bonds.", "properties": {}}, "caveats": ["The barriers rest on the dipoles of the film's faces, which the potential and the assumed amount of hydrogen set, and the standard errors leave that out. The potential feels no long-range field, and nothing keeps a film unpolarised. So a stack's barriers are for the film's middle, between faces whose own can differ by 2 eV. An insulator that is grown on a sheet may meet it quite differently, and its screening of the sheet's gap isn't included.", "A stack has a gap if r²SCAN gives it over 0.3 eV at its one k-point. The others are averaged in, and the mean is unsound if they are the majority.", "By our own rule, a cell is partly crystallised if its cations' strongest Bragg peak is over half a perfect crystal's. Glassy ones have 0.15 to 0.4 of it, and some lie between.", "The hybrid's gaps of these glasses can miss those of real films by about 2 eV either way. Silica's is 9.9 eV against a measured 8.9 (Afanas'ev and Stesmans, 2000).", "The quick quench leaves defects in some films, such as molecules of water, or silicon with under four anions."], "this_stack": {"electron_barrier_ev": 3.036, "hole_barrier_ev": -0.594, "r2scan_gap_at_one_k_point_ev": 0.122}, "mean_of_all_stacks": {"electron_barrier_ev": 2.661, "hole_barrier_ev": -0.219, "percent_with_a_gap": 62.5}, "partly_crystallised": true, "strongest_bragg_peak_of_the_cations": 0.622, "closest_pair_across_without_hydrogen": {"atoms": "Se–O", "angstrom": 3.01}, "hydrogens_on_no_anion": 0, "oxygens_with_two_or_more_hydrogens": 0, "quench_ps": 14.7, "structure_from_learned_potential": {"lattice_angstrom": [[11.424, 0.0, 0.0], [-5.712, 9.894, 0.0], [0.0, 0.0, 28.496]], "sites_fractional": [["W", 0.1756, 0.6626, 0.0654], ["Se", 0.8438, 0.3284, 0.006], ["Se", 0.8424, 0.3285, 0.1236], ["W", 0.343, 0.9979, 0.0649], ["Se", 0.0108, 0.6627, 0.0063], ["Se", 0.0097, 0.6632, 0.1235], ["W", 0.1752, 0.162, 0.0642], ["Se", 0.8433, 0.8298, 0.0058], ["Se", 0.8452, 0.8319, 0.1219], ["W", 0.3434, 0.4951, 0.0651], ["Se", 0.009, 0.163, 0.0058], ["Se", 0.0091, 0.1616, 0.1231], ["W", 0.5127, 0.832, 0.0655], ["Se", 0.176, 0.4944, 0.0078], ["Se", 0.1755, 0.4949, 0.123], ["W", 0.507, 0.3262, 0.0642], ["Se", 0.1767, 0.9959, 0.0057], ["Se", 0.1756, 0.9963, 0.1227], ["W", 0.677, 0.6641, 0.0646], ["Se", 0.342, 0.3292, 0.0059], ["Se", 0.3413, 0.3269, 0.1225], ["W", 0.8423, 0.9973, 0.0642], ["Se", 0.5096, 0.6637, 0.007], ["Se", 0.5096, 0.6627, 0.123], ["W", 0.6767, 0.1624, 0.0648], ["Se", 0.3449, 0.831, 0.0083], ["Se", 0.3435, 0.8307, 0.1233], ["W", 0.8466, 0.4954, 0.0647], ["Se", 0.51, 0.1617, 0.0059], ["Se", 0.5095, 0.1628, 0.1231], ["W", 0.0109, 0.8295, 0.0643], ["Se", 0.6783, 0.4953, 0.0078], ["Se", 0.6761, 0.4929, 0.1212], ["W", 0.0078, 0.3274, 0.0651], ["Se", 0.6761, 0.9964, 0.0059], ["Se", 0.6779, 0.9976, 0.1238], ["O", 0.0957, 0.1427, 0.8618], ["Ba", 0.2456, 0.7759, 0.6452], ["O", 0.564, 0.3775, 0.3987], ["O", 0.7143, 0.7121, 0.3873], ["Zr", 0.2049, 0.9453, 0.3676], ["O", 0.132, 0.3556, 0.4124], ["Ba", 0.8539, 0.0688, 0.8205], ["Ba", 0.2977, 0.8083, 0.7763], ["Zr", 0.9798, 0.7922, 0.7171], ["O", 0.2472, 0.413, 0.5104], ["Ba", 0.8206, 0.5616, 0.3726], ["O", 0.5889, 0.1389, 0.2447], ["Ba", 0.2162, 0.0683, 0.8011], ["O", 0.402, 0.6041, 0.8821], ["O", 0.3353, 0.0628, 0.3212], ["O", 0.6276, 0.7888, 0.2793], ["Ba", 0.4946, 0.1726, 0.4433], ["Ba", 0.5984, 0.4038, 0.7707], ["Ba", 0.9016, 0.7493, 0.8416], ["Ba", 0.808, 0.4575, 0.5162], ["O", 0.4036, 0.2815, 0.861], ["Zr", 0.7321, 0.7421, 0.5182], ["Ba", 0.6594, 0.9229, 0.6439], ["O", 0.9948, 0.5256, 0.4329], ["Zr", 0.5789, 0.6624, 0.3339], ["O", 0.6773, 0.7718, 0.5795], ["O", 0.6848, 0.584, 0.3017], ["Ba", 0.3144, 0.5645, 0.244], ["Ba", 0.4577, 0.5131, 0.4379], ["O", 0.3137, 0.8898, 0.4082], ["Ba", 0.3825, 0.6782, 0.5459], ["O", 0.8903, 0.8576, 0.6704], ["O", 0.7781, 0.3447, 0.3273], ["Ba", 0.7467, 0.6061, 0.6317], ["O", 0.7755, 0.0509, 0.7242], ["O", 0.6147, 0.2065, 0.5322], ["O", 0.2163, 0.9029, 0.5765], ["Zr", 0.1133, 0.4613, 0.4699], ["O", 0.6004, 0.9601, 0.8019], ["O", 0.0835, 0.3959, 0.743], ["Ba", 0.9052, 0.4445, 0.8319], ["O", 0.853, 0.6283, 0.7568], ["O", 0.6312, 0.2086, 0.6832], ["O", 0.6028, 0.5388, 0.5111], ["Ba", 0.1147, 0.1607, 0.4726], ["O", 0.4484, 0.092, 0.7738], ["Ba", 0.6895, 0.6501, 0.2201], ["O", 0.7, 0.8019, 0.85], ["O", 0.2761, 0.5726, 0.6246], ["Ba", 0.7212, 0.0543, 0.5208], ["Zr", 0.614, 0.078, 0.7421], ["Ba", 0.1764, 0.2644, 0.3329], ["Zr", 0.3997, 0.0415, 0.5523], ["Zr", 0.6563, 0.216, 0.6114], ["O", 0.7887, 0.4108, 0.6059], ["Ba", 0.7977, 0.9398, 0.413], ["Ba", 0.537, 0.9539, 0.3101], ["O", 0.4616, 0.4279, 0.231], ["O", 0.1821, 0.9035, 0.7207], ["O", 0.8862, 0.7106, 0.5345], ["O", 0.1508, 0.2024, 0.6199], ["O", 0.9475, 0.2835, 0.4943], ["Ba", 0.0293, 0.1503, 0.7036], ["O", 0.8745, 0.1017, 0.3327], ["O", 0.9623, 0.9224, 0.7707], ["O", 0.8006, 0.1599, 0.6075], ["Ba", 0.2185, 0.9012, 0.2459], ["O", 0.2753, 0.2572, 0.7455], ["Ba", 0.2066, 0.6121, 0.3557], ["O", 0.4762, 0.9061, 0.7047], ["Ba", 0.9113, 0.908, 0.3016], ["O", 0.11, 0.0365, 0.3941], ["O", 0.0826, 0.4166, 0.8817], ["O", 0.5793, 0.5573, 0.6986], ["O", 0.4088, 0.9125, 0.501], ["O", 0.1122, 0.4204, 0.2886], ["O", 0.792, 0.1994, 0.8849], ["O", 0.8838, 0.9455, 0.4995], ["O", 0.0651, 0.7928, 0.3331], ["O", 0.4573, 0.1921, 0.6053], ["O", 0.7346, 0.2655, 0.7775], ["O", 0.1164, 0.0862, 0.2567], ["Ba", 0.0245, 0.9563, 0.5885], ["O", 0.5051, 0.7777, 0.3761], ["Ba", 0.6828, 0.7783, 0.7462], ["Ba", 0.1285, 0.7726, 0.4906], ["O", 0.5898, 0.7893, 0.4772], ["Ba", 0.0515, 0.3639, 0.5863], ["O", 0.4304, 0.6638, 0.7845], ["O", 0.3174, 0.7674, 0.2798], ["O", 0.3918, 0.5097, 0.3328], ["Zr", 0.5128, 0.7735, 0.8438], ["O", 0.3181, 0.1383, 0.5106], ["O", 0.993, 0.6648, 0.6697], ["Zr", 0.4613, 0.8419, 0.4381], ["O", 0.4146, 0.8651, 0.8712], ["Ba", 0.5444, 0.1202, 0.8593], ["Ba", 0.8564, 0.2623, 0.3938], ["Ba", 0.8971, 0.4212, 0.7043], ["O", 0.6279, 0.0381, 0.4271], ["O", 0.7144, 0.4993, 0.8504], ["Ba", 0.5579, 0.5145, 0.9031], ["Ba", 0.3816, 0.3456, 0.5675], ["O", 0.1089, 0.5694, 0.5291], ["O", 0.5127, 0.9846, 0.5948], ["Ba", 0.3321, 0.4958, 0.6993], ["Ba", 0.2144, 0.6706, 0.9077], ["Ba", 0.2421, 0.4129, 0.8173], ["O", 0.2992, 0.6478, 0.4502], ["Ba", 0.8715, 0.2647, 0.2664], ["O", 0.9499, 0.7549, 0.2344], ["O", 0.0994, 0.7039, 0.8398], ["Ba", 0.5421, 0.3141, 0.3038], ["Ba", 0.3646, 0.1352, 0.6879], ["H", 0.9423, 0.6924, 0.2587], ["H", 0.4181, 0.364, 0.206], ["H", 0.117, 0.1205, 0.2258], ["H", 0.5742, 0.1389, 0.2114], ["H", 0.0161, 0.3361, 0.8975], ["H", 0.3173, 0.2401, 0.8771], ["H", 0.0895, 0.1693, 0.8933], ["H", 0.8039, 0.1994, 0.9183]]}, "structure_after_r2scan": {"lattice_angstrom": [[11.424, 0.0, 0.0], [-5.712, 9.894, 0.0], [0.0, 0.0, 28.496]], "sites_fractional": [["W", 0.1853, 0.6558, 0.0654], ["Se", 0.8528, 0.3223, 0.0064], ["Se", 0.8525, 0.3218, 0.124], ["W", 0.352, 0.9901, 0.0652], ["Se", 0.0192, 0.6557, 0.0065], ["Se", 0.0196, 0.6564, 0.1244], ["W", 0.1851, 0.1561, 0.0641], ["Se", 0.8522, 0.8224, 0.0063], ["Se", 0.8542, 0.8249, 0.1232], ["W", 0.3523, 0.4879, 0.0651], ["Se", 0.0179, 0.156, 0.0056], ["Se", 0.0191, 0.1553, 0.1235], ["W", 0.521, 0.8245, 0.0654], ["Se", 0.1857, 0.488, 0.0069], ["Se", 0.1854, 0.4884, 0.1237], ["W", 0.5165, 0.3211, 0.0647], ["Se", 0.1853, 0.9885, 0.006], ["Se", 0.1849, 0.99, 0.1234], ["W", 0.6858, 0.6568, 0.0654], ["Se", 0.3517, 0.3227, 0.0055], ["Se", 0.3505, 0.3205, 0.1233], ["W", 0.8516, 0.9899, 0.0646], ["Se", 0.519, 0.6569, 0.0068], ["Se", 0.5174, 0.6557, 0.1236], ["W", 0.6856, 0.1557, 0.0651], ["Se", 0.3544, 0.8244, 0.0076], ["Se", 0.3526, 0.8233, 0.124], ["W", 0.8551, 0.4894, 0.0653], ["Se", 0.5188, 0.1555, 0.0061], ["Se", 0.5186, 0.1564, 0.1234], ["W", 0.0193, 0.8218, 0.065], ["Se", 0.6873, 0.4893, 0.0075], ["Se", 0.6853, 0.4866, 0.1228], ["W", 0.0184, 0.3215, 0.0651], ["Se", 0.6853, 0.9897, 0.0059], ["Se", 0.6868, 0.9905, 0.1242], ["O", 0.1008, 0.1523, 0.8611], ["Ba", 0.242, 0.7769, 0.6455], ["O", 0.5546, 0.3802, 0.3972], ["O", 0.714, 0.7151, 0.387], ["Zr", 0.1987, 0.9482, 0.3685], ["O", 0.135, 0.3648, 0.4118], ["Ba", 0.8532, 0.0661, 0.8184], ["Ba", 0.3009, 0.8117, 0.7753], ["Zr", 0.9745, 0.7918, 0.7163], ["O", 0.2464, 0.4177, 0.5102], ["Ba", 0.8214, 0.5671, 0.3731], ["O", 0.5775, 0.1402, 0.2459], ["Ba", 0.2125, 0.0676, 0.8005], ["O", 0.4011, 0.6049, 0.8845], ["O", 0.3282, 0.0702, 0.323], ["O", 0.6307, 0.7935, 0.2799], ["Ba", 0.4937, 0.176, 0.4438], ["Ba", 0.5919, 0.3991, 0.7703], ["Ba", 0.8984, 0.7445, 0.8388], ["Ba", 0.81, 0.4629, 0.5177], ["O", 0.4039, 0.2815, 0.8609], ["Zr", 0.7274, 0.7441, 0.5182], ["Ba", 0.6596, 0.9268, 0.6434], ["O", 0.9939, 0.5289, 0.4324], ["Zr", 0.577, 0.6667, 0.3344], ["O", 0.6648, 0.7691, 0.5786], ["O", 0.6835, 0.5851, 0.3019], ["Ba", 0.3139, 0.5727, 0.2466], ["Ba", 0.4527, 0.5173, 0.4382], ["O", 0.3084, 0.8907, 0.4074], ["Ba", 0.3822, 0.6846, 0.5471], ["O", 0.8847, 0.8592, 0.6703], ["O", 0.7692, 0.3437, 0.3298], ["Ba", 0.7433, 0.6106, 0.6303], ["O", 0.7737, 0.0527, 0.725], ["O", 0.6136, 0.2106, 0.5325], ["O", 0.2153, 0.9032, 0.576], ["Zr", 0.1135, 0.466, 0.4708], ["O", 0.597, 0.9564, 0.8023], ["O", 0.0765, 0.398, 0.7462], ["Ba", 0.9107, 0.4429, 0.828], ["O", 0.8534, 0.6249, 0.7562], ["O", 0.6269, 0.2057, 0.6833], ["O", 0.6014, 0.5419, 0.5097], ["Ba", 0.1128, 0.1651, 0.473], ["O", 0.4438, 0.0877, 0.7732], ["Ba", 0.6852, 0.6466, 0.2228], ["O", 0.6955, 0.7934, 0.8518], ["O", 0.2719, 0.5724, 0.6251], ["Ba", 0.7198, 0.0577, 0.5205], ["Zr", 0.6119, 0.0784, 0.7413], ["Ba", 0.1695, 0.2682, 0.3339], ["Zr", 0.3979, 0.044, 0.5523], ["Zr", 0.6521, 0.2167, 0.6107], ["O", 0.7827, 0.4123, 0.6073], ["Ba", 0.7973, 0.9418, 0.4136], ["Ba", 0.5413, 0.962, 0.3135], ["O", 0.4579, 0.4329, 0.2195], ["O", 0.1761, 0.9035, 0.7201], ["O", 0.8807, 0.7139, 0.5377], ["O", 0.1503, 0.206, 0.6207], ["O", 0.9473, 0.2839, 0.4925], ["Ba", 0.0255, 0.1484, 0.7026], ["O", 0.8757, 0.1094, 0.3317], ["O", 0.9553, 0.9197, 0.7704], ["O", 0.798, 0.163, 0.6067], ["Ba", 0.2244, 0.914, 0.2489], ["O", 0.2728, 0.2586, 0.746], ["Ba", 0.2056, 0.6187, 0.3578], ["O", 0.4758, 0.903, 0.7053], ["Ba", 0.9121, 0.9165, 0.301], ["O", 0.0979, 0.0347, 0.3937], ["O", 0.0794, 0.4107, 0.8857], ["O", 0.573, 0.5541, 0.6996], ["O", 0.4108, 0.92, 0.4997], ["O", 0.108, 0.4285, 0.2888], ["O", 0.7991, 0.2012, 0.8845], ["O", 0.8806, 0.9465, 0.4998], ["O", 0.0649, 0.8008, 0.33], ["O", 0.4539, 0.193, 0.6051], ["O", 0.7278, 0.2617, 0.7786], ["O", 0.1212, 0.0984, 0.254], ["Ba", 0.023, 0.9553, 0.5875], ["O", 0.4985, 0.7738, 0.3757], ["Ba", 0.6746, 0.779, 0.7455], ["Ba", 0.1275, 0.775, 0.4908], ["O", 0.5877, 0.7928, 0.4765], ["Ba", 0.0519, 0.3636, 0.5862], ["O", 0.4265, 0.6622, 0.7869], ["O", 0.3212, 0.7775, 0.2802], ["O", 0.3919, 0.511, 0.3279], ["Zr", 0.5127, 0.7747, 0.8453], ["O", 0.3161, 0.1401, 0.5103], ["O", 0.9877, 0.6676, 0.6683], ["Zr", 0.4596, 0.8454, 0.4386], ["O", 0.4189, 0.8679, 0.8756], ["Ba", 0.5491, 0.1244, 0.8569], ["Ba", 0.8584, 0.2664, 0.3963], ["Ba", 0.8896, 0.4233, 0.7023], ["O", 0.6234, 0.0389, 0.4244], ["O", 0.7156, 0.4947, 0.8503], ["Ba", 0.5592, 0.5146, 0.9005], ["Ba", 0.382, 0.3501, 0.5674], ["O", 0.1024, 0.5693, 0.5293], ["O", 0.51, 0.9861, 0.5943], ["Ba", 0.3265, 0.4937, 0.6995], ["Ba", 0.2134, 0.6691, 0.9066], ["Ba", 0.2396, 0.4135, 0.8174], ["O", 0.2959, 0.6531, 0.4515], ["Ba", 0.8666, 0.2715, 0.2689], ["O", 0.9506, 0.7625, 0.2294], ["O", 0.1009, 0.704, 0.8404], ["Ba", 0.5362, 0.3182, 0.3075], ["Ba", 0.3593, 0.1359, 0.6871], ["H", 0.9503, 0.7033, 0.2538], ["H", 0.385, 0.3408, 0.2176], ["H", 0.1024, 0.1223, 0.2235], ["H", 0.5676, 0.1494, 0.2128], ["H", 0.9944, 0.3314, 0.8941], ["H", 0.3134, 0.2418, 0.874], ["H", 0.0895, 0.1973, 0.888], ["H", 0.8028, 0.1856, 0.9175]]}, "definitions": "The barrier for holes is the channel's valence edge less the insulator's, and that for electrons is the insulator's conduction edge less the channel's. By our own rule, the glass's valence edge passes over one filled level for every 20 anions, which in oxides usually puts it 0.2 to 0.7 eV under the highest, and with nitrogen can put it further. Its conduction edge passes over up to as many empty levels that are spread over fewer than ten atoms.", "run_times": ["r²SCAN and HSE06 on the channel in our DFT code, 2 runs (3 to 12 atoms): 24 to 45 s each on 16 vCPUs (AMD EPYC, Intel Xeon).", "melt, quench and vibrations of the glass with PET-MAD, 6 runs (88 atoms): 732 to 1,873 s each on 4 vCPUs (AMD EPYC, Intel Xeon).", "r²SCAN relaxation of the glass in our DFT code, 6 runs (88 atoms): 224 to 3,549 s each on 16 vCPUs (AMD EPYC, Intel Xeon).", "levels of the glass in our DFT code, once with HSE06 and twice with dielectric-dependent PBE0, 6 runs (88 atoms): 292 to 3,812 s each on 16 vCPUs (AMD EPYC, Intel Xeon).", "melt and quench of the film with PET-MAD, 16 runs (122 atoms): 1,256 to 3,727 s each on 4 vCPUs (AMD EPYC).", "relaxation of the sheet on the film with PET-MAD and D3, 16 runs (158 atoms): 261 to 761 s each on 4 vCPUs (AMD EPYC, Intel Xeon).", "r²SCAN+rVV10 relaxation of the stack in our DFT code, 16 runs (158 atoms): 106 to 368 s each on 16 vCPUs (AMD EPYC, Intel Xeon)."]}